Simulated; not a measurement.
{"formula": "Ni2CoTeO6", "space_group": "R3", "property": "lattice thermal conductivity", "of": {"temperature_K": 300}, "method": {"name": "the phonons' Boltzmann equation with three-phonon, four-phonon and isotope scattering but none by spins, and wave-like tunnelling between branches, on forces from r²SCAN+U", "program": "The DFT code, phono3py 4.13 and FourPhonon 1.3, with our own scripts for the force constants", "known_error": "In our test of r²SCAN near 300 K on 44 crystals that are bonded in three dimensions, it lay typically 13% above single crystals' measured values and 50% above polycrystals', and one in ten was off by a factor of 2. None of those was a metal or a magnet, or held hydrogen."}, "notes": ["The conductivity is a mean over directions, for the perfect lattice as it is at 0 K, whether or not that survives to this temperature.", "The force constants were fitted to the forces in 70 randomly displaced supercells, with Born charges found by perturbation theory with PBEsol+U, on the crystal as relaxed in that, with a U of 3.32 eV on Co and 6.2 eV on Ni.", "The forces are those of the antiferromagnetic state that was calculated, at 0 K. Heat that the spins carry is left out, and so is their scattering of phonons. That scattering would lower the lattice's part, above all where the spins are disordered. In our test at 300 K, MnF₂, MnO and MnTe, and NiO and Fe₂O₃ with a U, came out at 0.7 to 1.4 times their measured conductivities, but Cr₂O₃ at 3.4 times.", "The strongest bonds set the cubic forces' share, which says little of a loosely held atom.", "The carriers' medians are weighted by the heat that each mode carries, and that of the free path needn't be the product of the other two. These medians follow whichever modes still carry the heat, so more scattering can raise them.", "Branches are counted from the lowest at each wavevector.", "The phonons' mesh has 1,089 wavevectors, and a listed mode's share of the heat is that of all its equivalent wavevectors together. The modes nearest Γ also stand for the longer waves that the mesh misses, so their shares, and those of the lowest frequencies, depend on the mesh.", "Tunnelling between branches is in the conductivity, and is left out of the shares of the heat and of the medians.", "The crystal is taken as perfectly ordered, and any mixing of its elements on one kind of site, as in a solid solution, would usually lower the conductivity, and greatly if their masses differ widely.", "An element's sites are numbered in the order in which the structure lists them.", "The heat capacity and the diffusivity too are the vibrations' alone.", "Wavevectors q are in the reciprocal axes of the conventional cell.", "The values leave out spin–orbit coupling.", "The remaining notes are on the crystal's structure and ground state.", "In our tests on oxides, the gap in r²SCAN with a U missed measured ones by 0.5 eV on average, and was about as often too wide as too narrow.", "r²SCAN+U can choose the wrong magnetic order, or give one to a crystal that really has none."], "values": {"conductivity_W_per_m_K": 11, "conductivity_by_axis_W_per_m_K": {"a": 11, "b": 11, "c": 11}, "isotopically_pure_conductivity_W_per_m_K": 11, "conductivity_in_100_nm_grains_W_per_m_K": 6.1, "conductivity_by_axis_within_one_100_nm_grain_W_per_m_K": {"a": 6.2, "b": 6.2, "c": 5.9}, "frequency_below_which_heat_is_carried_in_100_nm_grains_cm-1": {"50%": 94, "90%": 181}, "percent_of_heat_by_the_lowest_three_branches_in_100_nm_grains": 84, "lattice_thermal_diffusivity_mm2_per_s": 3.7, "isochoric_heat_capacity_MJ_per_m3_K": 2.97, "heat_carriers": {"median_free_path_nm": 61, "median_speed_km_per_s": 3.4, "median_lifetime_ps": 15, "percent_of_heat_capacity_that_carries_half_the_heat": 0.63}, "frequency_below_which_heat_is_carried_cm-1": {"50%": 69, "90%": 142}, "percent_of_heat_by_frequency_cm-1": {"0 to 40": 21, "40 to 60": 20, "60 to 80": 16, "80 to 100": 14, "100 to 120": 13, "120 to 140": 5, "140 to 160": 3, "160 to 180": 2, "180 to 200": 2, "over 200": 4}, "percent_of_heat_by_branch": {"1": 20, "2": 42, "3": 28, "4": 2, "5": 1, "6": 1, "7 to 30": 5}, "modes_that_carry_the_most_heat": [{"branch": 3, "at": "q = (1/11, 0, 0)", "equivalent_wavevectors": 6, "frequency_cm-1": 47, "speed_km_per_s": 6.8, "lifetime_ps": 44, "percent_of_heat": 6.5}, {"branch": 2, "at": "q = (1/11, 0, 0)", "equivalent_wavevectors": 6, "frequency_cm-1": 24, "speed_km_per_s": 3.6, "lifetime_ps": 150, "percent_of_heat": 6.2}, {"branch": 2, "at": "q = (1/11, 0, 1/3)", "equivalent_wavevectors": 6, "frequency_cm-1": 38, "speed_km_per_s": 3.6, "lifetime_ps": 120, "percent_of_heat": 5.1}, {"branch": 3, "at": "q = (0, 0, 1/3)", "equivalent_wavevectors": 2, "frequency_cm-1": 51, "speed_km_per_s": 6.2, "lifetime_ps": 64, "percent_of_heat": 3.7}, {"branch": 2, "at": "q = (0, 1/11, 1/3)", "equivalent_wavevectors": 6, "frequency_cm-1": 38, "speed_km_per_s": 3.6, "lifetime_ps": 81, "percent_of_heat": 3.4}, {"branch": 3, "at": "q = (1/11, 0, 1/3)", "equivalent_wavevectors": 6, "frequency_cm-1": 68, "speed_km_per_s": 6.2, "lifetime_ps": 17, "percent_of_heat": 2.1}, {"branch": 1, "at": "q = (1/11, 0, 0)", "equivalent_wavevectors": 6, "frequency_cm-1": 23, "speed_km_per_s": 3.4, "lifetime_ps": 49, "percent_of_heat": 1.9}, {"branch": 2, "at": "q = (1/11, 1/11, 0)", "equivalent_wavevectors": 6, "frequency_cm-1": 42, "speed_km_per_s": 3.5, "lifetime_ps": 52, "percent_of_heat": 1.7}], "heat_capacity_weighted_anharmonic_linewidth_percent_of_frequency": 1.4, "cubic_forces_at_classical_thermal_displacements_percent_of_harmonic": 14, "four_phonon_percent_of_heat_carrying_phonons_scattering": 4, "tunnelling_percent_of_conductivity": 2}, "structure": {"cell": {"a": 5.141, "c": 13.855}, "sites": [["Ni", "3a", 0, 0, 0], ["Ni", "3a", 0, 0, 0.4914], ["Co", "3a", 0, 0, 0.2054], ["Te", "3a", 0, 0, 0.6925], ["O", "9b", 0.0029, 0.7087, 0.6014], ["O", "9b", 0.028, 0.3372, 0.7619]], "relaxed_in": "r²SCAN+U (U = 2.4 eV on Ni and 2.3 eV on Co)", "starting_structure": "a calculated one from the Alexandria database"}, "ground_state": {"method": "r²SCAN+U", "program": "dft", "energy_above_hull_meV_per_atom": 0, "magnetic_order": "antiferromagnetic"}, "notes_on_the_results": {"notes": ["The conductivity would be 4% higher without four-phonon scattering, and unchanged in the relaxation-time approximation.", "Our own correction for the longest sound waves, which phono3py's mesh samples poorly, gives 14% of the conductivity.", "The grains' walls are taken to scatter every phonon. The conductivity in grains includes 0.21 W/(m K) of tunnelling, which was calculated again with the walls' scattering added to the modes' widths. The values by axis within one grain include tunnelling.", "By the fitted force constants, the lowest optical mode at Γ is 156 cm⁻¹, moving the atoms mostly along c, with 57% of its kinetic energy on Co, 27% on Ni (16% on Ni2 and 11% on Ni1) and 10% on Te; and the lowest mode of the waves that double the cell, at q = (0, 0, 3/2), is 101 cm⁻¹, moving the atoms mostly perpendicular to c, with 45% of its kinetic energy on Te, 27% on Ni (23% on Ni1) and 22% on O (13% on O2). A mode can be low because its atoms are heavy, so these shares needn't show which atom is held most loosely.", "A separate calculation of its harmonic spectrum, by frozen waves, found no imaginary mode at its own wavevectors."]}, "run_times": {"this_property": ["Drawing of randomly displaced supercells: 2 s on 4 vCPUs (AMD EPYC).", "r²SCAN+U single point, 74 runs (spin-polarised): from 20 s (60 atoms, 6 k-points) to 91 s (100 atoms, 6 k-points) on 16 vCPUs (AMD EPYC), summing to 61 min.", "PBEsol+U single point, 4 runs (20 atoms, spin-polarised): from 8 s (32 k-points, light settings) to 15 s (49 k-points) on 4 vCPUs (AMD EPYC), summing to 47 s.", "PBEsol+U single point (20 atoms, 242 k-points, spin-polarised): 14 s on 16 vCPUs (AMD EPYC).", "PBEsol+U search for the lowest filling of the orbitals, 2 runs (20 atoms, 16 k-points, spin-polarised, light settings): 7 to 64 s each on 4 vCPUs (AMD EPYC).", "PBEsol+U relaxation (20 atoms, 49 k-points, spin-polarised, 6 steps): 14 s on 16 vCPUs (AMD EPYC).", "PBEsol+U single point with band energies, 2 runs (20 atoms, 242 k-points, spin-polarised): 15 s (bands at 11 k-points) and 26 s (bands at 47 k-points) on 16 vCPUs (AMD EPYC).", "PBEsol+U DFPT permittivity and Born charges with their ground state (20 atoms, 81 k-points, 200-point k-mesh for the field's response in a reduced basis, spin-polarised): 4.2 min on 16 vCPUs (AMD EPYC).", "phono3py and FourPhonon, phonon Boltzmann transport with three-phonon scattering and randomly sampled four-phonon processes, after a fit of force constants to given forces (10 atoms, 1,089 three-phonon q-points): 4.9 min on 16 vCPUs (AMD EPYC).", "Together these used 19 vCPU-hours."]}}